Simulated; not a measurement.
{"material": "amorphous Si₇₉Ca₂₁ oxide", "family": "silicate glasses and oxynitrides", "design": {"base": "Si", "second": "Ca", "second_percent": 21, "third": null, "third_percent": 0, "fourth": null, "fourth_percent": 0, "nitrogen": 0}, "nominal_atomic_percent": {"Ca": 7.53, "O": 64.16, "Si": 28.32}, "method": "One cell of this glass, which learned potentials quenched from the melt and DFT then relaxed. One cell's values scatter about the glass's. Springs kept the hot anions from pairing. So fast a quench leaves more disorder than a real glass has, and the composition may really crystallise or unmix. VASP then calculated the cells in r²SCAN+rVV10 at one k-point, without spin. A cell counts as relaxed if no force is over 0.15 eV/Å. A learned potential proposes how the ions follow a strain or a field, and directions in which it slides are pinned. That can leave one cell's modulus a fifth too high. The moduli are Voigt's averages, an upper bound. Neighbours are counted within 1.32 times the cation's usual distance to its three nearest anions, and their means are over the cations. The mean bond length averages each kind of bond's median. The formation energy is from the elements' crystals and molecules, whose runs had their own cutoff and k-meshes, with no correction. The electrons' responses are plain r²SCAN's. The spectrum is of independent electrons on a finer mesh, with the empty bands raised by HSE06's shift. Tauc's line is fitted where α is 30,000 to 200,000 per cm, and no gap is given where it ends well below the cells' lowest transitions. The index is at 633 nm, from ε∞ in a finite field, with that spectrum's dispersion.", "check_against_measurements": {"summary": "Against measurements on dense films and bulk glasses of oxides and oxynitrides, this method's mean error, and its root-mean-square error in a change, were: density 1% low and 5% (45 cases); Young's modulus 18% low and 21% (29 cases); index 1% high and 3% (34 cases); dielectric constant κ 3% low and 37% (76 cases); Tauc gap 13% low and 23% (31 cases, and 1 with no value). Over amorphous materials of all sorts, they were 1% high and 2% for 50 bond lengths, and 1% high and 13% for 53 coordination numbers. No formation energy or thermal conductivity was compared.", "properties": {"density": {"bar": "met", "least_change_taken_as_resolved": "12%"}, "Young's modulus": {"bar": "missed, with an error in a change of 21% (23% among films), against a bar of 11% and 64% for predicting no change", "least_change_taken_as_resolved": "26%"}, "refractive index": {"bar": "missed, with an error in a change of 4.1% among films, against a bar of 3.5% and 19% for predicting no change", "least_change_taken_as_resolved": "7%"}, "dielectric constant κ": {"bar": "missed, with an error in a change of 37% (45% among films), against a bar of 15% and 90% for predicting no change", "least_change_taken_as_resolved": "57%"}, "Tauc gap": {"bar": "missed, with an error in a change of 23%, against a bar of 9% and 39% for predicting no change", "least_change_taken_as_resolved": "26%"}, "mean bond length": {"bar": "missed, with an error in a change of 2.7% among films, against a bar of 2% and 22% for predicting no change", "least_change_taken_as_resolved": "4%"}, "mean coordination number": {"bar": "missed, with an error in a change of 13% (15% among films), against a bar of 10% and 69% for predicting no change", "least_change_taken_as_resolved": "17%"}}}, "atoms_in_the_cell": {"Ca": 7, "O": 63, "Si": 28}, "density_g_per_cm3": 2.407, "youngs_modulus_gpa": 56.291, "mean_coordination": 4.229, "mean_bond_length_angstrom": 1.802, "formation_energy_ev_per_atom": -3.038, "static_dielectric_constant": 5.679, "refractive_index": 1.522, "tauc_gap_ev": 6.749, "bulk_modulus_gpa": 35.22, "shear_modulus_gpa": 22.815, "electronic_dielectric_constant": 2.288, "hse06_gap_between_levels_at_gamma_ev": 5.696, "failures": [], "structure_from_the_learned_potential": {"cubic_cell_side_angstrom": 11.296, "positions_angstrom": {"Ca": [[4.434, 9.246, 5.14], [8.445, 0.879, 9.578], [10.201, 2.122, 5.967], [11.077, 5.989, 8.764], [8.744, 1.373, 2.194], [4.276, 5.329, 4.351], [0.256, 5.042, 5.4]], "O": [[7.13, 0.066, 1.495], [1.955, 10.406, 0.931], [9.829, 0.675, 4.257], [5.138, 4.861, 9.132], [3.454, 6.302, 2.162], [5.771, 9.704, 3.17], [10.204, 4.449, 7.31], [5.529, 4.937, 2.011], [2.123, 8.617, 5.545], [11.097, 7.924, 4.491], [10.384, 7.204, 0.464], [7.47, 3.947, 0.486], [9.748, 10.785, 8.602], [10.844, 8.454, 9.453], [9.774, 3.793, 4.456], [1.094, 10.644, 8.957], [4.962, 0.824, 2.935], [8.907, 8.767, 5.611], [3.145, 3.894, 7.507], [4.384, 3.215, 4.116], [1.147, 2.74, 6.148], [4.55, 6.237, 11.145], [5.913, 0.434, 7.706], [1.923, 8.161, 2.969], [2.075, 5.791, 4.248], [5.855, 7.529, 1.681], [7.607, 4.802, 7.709], [0.649, 0.948, 10.919], [10.106, 4.588, 0.792], [5.316, 7.464, 4.253], [9.772, 9.495, 3.216], [7.87, 7.973, 3.37], [8.34, 8.22, 8.168], [6.532, 9.437, 6.63], [4.274, 9.71, 7.839], [8.106, 4.988, 2.681], [9.193, 2.142, 0.023], [11.035, 0.311, 2.065], [3.581, 1.432, 6.685], [5.911, 1.433, 5.264], [0.07, 9.239, 7.051], [5.241, 5.222, 6.544], [0.803, 5.567, 10.587], [3.441, 9.113, 10.382], [0.776, 5.908, 1.969], [4.634, 10.532, 0.906], [5.58, 2.881, 7.55], [2.166, 8.264, 8.183], [8.541, 8.75, 10.751], [7.078, 6.976, 6.33], [6.547, 9.694, 9.304], [3.13, 0.39, 10.271], [6.739, 7.014, 9.881], [9.139, 4.334, 9.699], [9.397, 6.39, 4.469], [6.736, 2.738, 2.866], [8.744, 2.329, 7.9], [0.82, 10.367, 4.076], [7.34, 4.71, 5.062], [10.732, 9.905, 0.261], [0.742, 6.623, 6.88], [4.473, 7.325, 8.74], [1.768, 1.906, 8.587]], "Si": [[6.937, 4.142, 1.998], [4.704, 4.216, 7.73], [6.306, 8.118, 3.143], [1.647, 0.707, 9.637], [10.151, 8.549, 10.94], [1.108, 8.785, 4.217], [11.231, 5.772, 0.582], [0.466, 11.053, 0.727], [11.011, 9.853, 8.512], [5.836, 10.154, 7.92], [8.928, 3.903, 8.112], [2.341, 2.477, 7.147], [3.537, 8.627, 8.858], [4.858, 6.295, 1.403], [9.39, 8.104, 4.16], [5.44, 2.116, 3.798], [1.23, 8.114, 6.874], [8.724, 4.955, 4.173], [9.031, 3.733, 11.22], [10.643, 10.834, 3.508], [5.268, 6.342, 9.733], [7.8, 8.353, 6.646], [6.883, 5.405, 6.424], [5.212, 1.556, 6.723], [1.984, 6.513, 2.832], [7.537, 8.385, 9.568], [5.718, 10.962, 2.059], [3.313, 10.444, 0.025]]}}, "structure_relaxed_by_dft": {"cubic_cell_side_angstrom": 11.269, "positions_angstrom": {"Ca": [[4.415, 9.231, 5.112], [8.436, 0.861, 9.579], [10.158, 2.101, 5.991], [11.041, 5.964, 8.735], [8.738, 1.398, 2.224], [4.265, 5.319, 4.342], [0.27, 4.984, 5.373]], "O": [[7.135, 0.093, 1.499], [1.966, 10.406, 0.946], [9.798, 0.673, 4.269], [5.131, 4.842, 9.103], [3.439, 6.292, 2.15], [5.769, 9.688, 3.158], [10.165, 4.417, 7.283], [5.508, 4.926, 2.015], [2.13, 8.586, 5.532], [11.081, 7.899, 4.477], [10.349, 7.182, 0.463], [7.448, 3.939, 0.485], [9.735, 10.773, 8.556], [10.822, 8.44, 9.429], [9.746, 3.755, 4.435], [1.104, 10.613, 8.922], [4.936, 0.827, 2.912], [8.896, 8.769, 5.594], [3.128, 3.888, 7.477], [4.37, 3.203, 4.146], [1.13, 2.736, 6.113], [4.537, 6.217, 11.112], [5.881, 0.44, 7.7], [1.926, 8.159, 2.953], [2.077, 5.792, 4.246], [5.849, 7.513, 1.667], [7.58, 4.813, 7.707], [0.645, 0.954, 10.883], [10.076, 4.57, 0.819], [5.301, 7.453, 4.235], [9.767, 9.47, 3.197], [7.864, 7.95, 3.354], [8.325, 8.202, 8.151], [6.508, 9.42, 6.62], [4.238, 9.697, 7.821], [8.082, 4.982, 2.68], [9.174, 2.129, 0.036], [11.013, 0.328, 2.071], [3.563, 1.427, 6.653], [5.904, 1.397, 5.24], [0.078, 9.203, 7.022], [5.221, 5.239, 6.526], [0.787, 5.535, 10.561], [3.415, 9.083, 10.362], [0.761, 5.906, 1.975], [4.649, 10.499, 0.89], [5.572, 2.888, 7.492], [2.155, 8.194, 8.172], [8.526, 8.754, 10.73], [7.076, 6.972, 6.289], [6.513, 9.66, 9.29], [3.134, 0.392, 10.235], [6.749, 6.979, 9.874], [9.124, 4.332, 9.688], [9.373, 6.368, 4.48], [6.716, 2.735, 2.874], [8.687, 2.32, 7.909], [0.822, 10.357, 4.089], [7.32, 4.683, 5.059], [10.726, 9.885, 0.272], [0.734, 6.576, 6.846], [4.498, 7.324, 8.712], [1.75, 1.907, 8.552]], "Si": [[6.915, 4.132, 1.998], [4.688, 4.213, 7.697], [6.301, 8.103, 3.128], [1.649, 0.709, 9.605], [10.134, 8.536, 10.921], [1.113, 8.772, 4.209], [11.197, 5.752, 0.587], [0.475, 11.046, 0.733], [10.992, 9.831, 8.478], [5.803, 10.133, 7.909], [8.888, 3.894, 8.105], [2.327, 2.471, 7.114], [3.52, 8.599, 8.838], [4.843, 6.285, 1.395], [9.378, 8.083, 4.151], [5.419, 2.104, 3.792], [1.229, 8.068, 6.85], [8.704, 4.934, 4.17], [9.013, 3.72, 11.204], [10.62, 10.816, 3.508], [5.271, 6.323, 9.707], [7.787, 8.35, 6.626], [6.867, 5.406, 6.41], [5.196, 1.55, 6.695], [1.976, 6.509, 2.827], [7.522, 8.365, 9.553], [5.718, 10.944, 2.048], [3.316, 10.425, 0.024]]}}, "run_times": ["melt and quench on the learned potential PET-MAD-S 1.6 (with VASP's single points, to correct its pressure), 6 runs (98 to 100 atoms): 5,579 to 7,025 s each on 4 vCPUs (AMD EPYC).", "r²SCAN+rVV10 relaxation in VASP, 6 runs (98 to 100 atoms): 302 to 775 s each on 16 vCPUs (AMD EPYC, Intel Xeon).", "r²SCAN response to a field in VASP, 4 runs (98 to 100 atoms): 1,604 to 2,523 s each on 16 vCPUs (AMD EPYC, Intel Xeon).", "r²SCAN+rVV10 force constants in VASP, 4 runs (98 to 100 atoms): 427 to 807 s each on 16 vCPUs (AMD EPYC, Intel Xeon).", "r²SCAN+rVV10 elastic constants in VASP, with no result: 1,129 s on 16 vCPUs (AMD EPYC).", "HSE06 levels in VASP, 4 runs (98 to 100 atoms): 135 to 152 s each on 16 vCPUs (AMD EPYC, Intel Xeon).", "r²SCAN optical spectrum in VASP, 4 runs (98 to 100 atoms): 408 to 757 s each on 16 vCPUs (AMD EPYC).", "r²SCAN response to a field in VASP (again, by damped steps, as the Born charges had missed their sum rule) (100 atoms): 3,127 s on 16 vCPUs (AMD EPYC).", "r²SCAN+rVV10 elastic constants in VASP, 5 runs (98 to 100 atoms): 879 to 1,161 s each on 16 vCPUs (AMD EPYC, Intel Xeon)."]}